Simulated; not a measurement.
{"formula": "Ca5Mg4Al", "space_group": "P4/mmm", "property": "relaxed structure and formation energy", "method": {"name": "r²SCAN", "program": "dft", "known_error": "On alloys and other crystals with few anions or none in our tests, it missed measured formation enthalpies by 0.05 eV per atom and volumes by 1.5% on average. Its competing phases and elements may have used any of our builds. Put on one zero, their energies agreed within 0.13 meV per atom in nine of ten, but about one magnetic run in fifty ended in another state."}, "notes": ["A learned potential took the relaxation's first steps, and DFT finished it. No distortion of lower symmetry was looked for, except any that an order of spins or orbitals brings, so the crystal may be unstable against one.", "The hull is built from a list of measured and predicted phases of these elements, in the same method. Most of those were relaxed by a learned potential and then loosely by DFT, which in a few left the potential's cell as it was.", "The states at the Fermi level are averaged over about 0.1 eV.", "A label such as Ca1 counts that element's sites, in the structure's order.", "The formation energy is relative to fcc Ca, hcp Mg and fcc Al.", "Our list of phases has no other structure of this formula, so none was compared."], "structure": {"cell": {"a": 3.897, "c": 19.792}, "sites": [["Ca", "1a", 0, 0, 0], ["Ca", "2g", 0, 0, 0.2061], ["Ca", "2g", 0, 0, 0.4111], ["Mg", "2h", 0.5, 0.5, 0.1028], ["Mg", "2h", 0.5, 0.5, 0.3092], ["Al", "1d", 0.5, 0.5, 0.5]], "relaxed_in": "r²SCAN", "before_relaxation": {"source": "a calculated one from the Alexandria database", "space_group": "P4/mmm", "cell": {"a": 3.89, "c": 19.756}, "sites": [["Ca", "1a", 0, 0, 0], ["Ca", "2g", 0, 0, 0.2061], ["Ca", "2g", 0, 0, 0.4109], ["Mg", "2h", 0.5, 0.5, 0.1031], ["Mg", "2h", 0.5, 0.5, 0.3091], ["Al", "1d", 0.5, 0.5, 0.5]]}}, "values": {"formation_energy_eV_per_atom": -0.106, "energy_above_hull_meV_per_atom": 41, "cohesive_energy_eV_per_atom": 2.19, "band_gap_eV": 0.0, "states_at_fermi_level_per_eV_per_atom": 0.71, "unenhanced_sommerfeld_coefficient_mJ_per_K2_per_mol_of_atoms": 1.68, "density_g_per_cm3": 1.79, "volume_Å3_per_atom": 30.05, "magnetic_order": "none", "dimensions_of_bonding": 3, "is_polar": false, "nearest_neighbours_Å": {"Ca–Al": 3.27, "Ca–Mg": 3.41}, "neighbours": {"Ca1": "8 Mg at 3.43 Å and 4 Ca at 3.90 Å", "Ca2": "8 Mg at 3.43 Å and 4 Ca at 3.90 Å", "Ca3": "4 Al at 3.27 Å, 4 Mg at 3.41 Å and 5 Ca (1 at 3.52 and 4 at 3.90 Å)", "Mg1": "8 Ca at 3.43 Å", "Mg2": "8 Ca (4 at 3.41 and 4 at 3.43 Å)", "Al": "8 Ca at 3.27 Å [cube]"}, "shortest_distances_of_other_pairs_Å": {"Mg–Al": 3.78, "Mg–Mg": 3.9, "Al–Al": 3.9}, "lowest_mixture_of_other_formulas": [{"formula": "CaMg2", "space_group": "P6_3/mmc", "share_of_atoms": 0.6, "formation_energy_eV_per_atom": -0.131, "structure_is_from": "the Materials Project"}, {"formula": "Ca8Al3", "space_group": "P-1", "share_of_atoms": 0.367, "formation_energy_eV_per_atom": -0.185, "structure_is_from": "the Materials Project"}, {"formula": "Ca", "share_of_atoms": 0.033}], "energy_above_that_mixture_meV_per_atom": 41}, "notes_on_the_results": {"notes": ["The relaxed crystal is itself among the listed phases, one from Alexandria.", "No lower state came from starting with parallel or opposed spins. The first, coarse run had moments, which died in the relaxation."]}, "run_times": {"relaxation_and_ground_state": ["The learned potential PET-MAD, first guess at the structure, which DFT may not use (10 atoms): 12 s on 4 vCPUs (Intel Xeon).", "r²SCAN single point, 9 runs (10 atoms): from 12 s (128 k-points, light settings) to 36 s (128 k-points, spin-polarised, light settings) on 4 vCPUs (AMD EPYC), summing to 3.3 min.", "r²SCAN single point, 2 runs (20 atoms, spin-polarised, light settings): 7 s (81 k-points) and 11 s (64 k-points) on 16 vCPUs (AMD EPYC).", "r²SCAN relaxation, 2 runs (10 atoms, 128 k-points, spin-polarised, 5 steps): 8 to 11 s each on 16 vCPUs (AMD EPYC).", "r²SCAN single point with band energies (10 atoms, 144 k-points, bands at 96 k-points): 13 s on 16 vCPUs (Intel Xeon).", "Together these used 27 vCPU-minutes."]}}